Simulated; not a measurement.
{"material": "amorphous SiO₂/largely crystalline HfO₂ with an oxide layer of 75% Ag and 25% Mg", "family": "dipole layers between amorphous silica and largely crystalline hafnia", "design": {"dopant": "Mg", "codopant": "Ag", "share": 75}, "added_cations_1e14_per_cm2": {"Ag": 5.44, "Mg": 1.81}, "method": "Learned potentials made this structure. NEP89 quenched the two films, and PET-MAD relaxed them, and then, with every mass set to 25 u, melted the middle of the stack at 5000 K, held it at 3200 K for 4.5 ps, cooled it to 1400 K in 9 ps and then to 100 K, and relaxed it. r²SCAN at 500 eV (PAW, Γ point, dipole correction) then relaxed it for up to 12 steps, towards 0.12 eV/Å. Atoms tagged 0 stayed where the potentials put them, and those tagged 2 moved as one body. The undoped stacks' and crystalline oxides' values were calculated beforehand in the DFT code, with the same PAW files. A threshold shift is the vacuum step of a blank, which is the same stack with a layer of HfO₂, less this stack's.", "check_against_measurements": "This method missed its check: for six elements, differences between mean shifts were 0.32 V off, where 0.25 was allowed and predicting no change gives 0.44. That supports a large change's direction, and not its size. The other quantities are unchecked. No measured shift was compared for Ag.", "limits": "There is no silicon channel, gate metal or fixed charge, and the layer was put at the interface by hand. The potentials have no explicit long-range electrostatics. PET-MAD's energies favour large dipoles more than r²SCAN's do, so it probably exaggerates differences between layers. The slab's free faces can set its gap. The melt's height is fixed by an assumed volume for each oxide, which the added thickness mostly repeats.", "note": "This is one small glass. Its step scatters from glass to glass by 0.6 to 1.2 V, depending on the layer, so only the mean of many is a prediction. A state's shares are as the DFT code divides it among the atoms, and another division would give other shares.", "zero_of_the_shifts": "The blank only adds HfO₂ to HfO₂, which should shift nothing, yet its vacuum step lies 0.26 ± 0.05 V from that of the stack with no layer, for an unknown cause. So the zero of these shifts is unsure by about that much, and those from the blank were mostly more negative than the measured ones.", "threshold_shift_of_all_cells_V": {"mean": -0.831, "standard_error": 0.078, "cells": 123, "mean_from_the_stack_with_no_layer": -0.569}, "r2SCAN": {"vacuum_step_hafnia_less_silica_eV": 0.058, "slab_gap_eV": 2.335, "highest_filled_state_shares": {"O": 0.47, "Si": 0.01, "Hf": 0.02, "Ag": 0.49, "Mg": 0.0}, "lowest_empty_state_shares": {"O": 0.34, "Si": 0.02, "Hf": 0.02, "Ag": 0.61, "Mg": 0.0}, "threshold_shift_V": -0.792, "largest_force_left_eV_per_angstrom": 0.227, "dopants": {"Ag": {"effective_coordination_number": 2.4, "oxygen_bond_angstrom": 2.214, "share_of_its_oxygens_on_Si": 0.57, "share_of_its_oxygens_on_Hf": 0.57}, "Mg": {"effective_coordination_number": 4.58, "oxygen_bond_angstrom": 2.003, "share_of_its_oxygens_on_Si": 0.4, "share_of_its_oxygens_on_Hf": 0.7}}, "Si_O_Si_bridges": 43, "oxygens_on_one_Si": 10, "O_O_bonds": 0}, "structure_from_the_learned_potentials": {"cell_angstrom": [10.5, 10.5, 29.0], "elements": "O O Si O O O O O O O Si O O O Si Si O O Si Si O O Si Si O O Si O Si Si O Si Si Si Si Si O Si Si O Si O Si O O O O O Si O O O O O O Si O O O O O O O Si O O Si O O O O O O Hf Hf Hf O O O Hf O O O O O Hf O O O Hf Hf Hf O O O Hf O O O O O Hf O O O O O O O Hf O O O O Hf O Hf O O Hf Hf O O O Hf O O O O O Hf O Hf Hf Hf Hf O Hf O O O Hf O Hf O Ag O Ag Ag Mg O Ag O Mg O Ag Ag", "tags": "1010001011010010111101101000001110001111111110101111000010000010000101112211222121112211111212222121121221212212111112122111222222211112111222211111111111111", "positions_angstrom": [[8.52, 8.867, 10.284], [10.096, 2.97, 6.365], [1.183, 9.701, 11.508], [10.276, 7.886, 8.488], [8.275, 9.634, 7.845], [0.673, 5.413, 7.606], [8.478, 5.068, 10.563], [6.567, 9.819, 5.7], [1.035, 6.341, 10.078], [8.651, 0.126, 12.193], [7.968, 6.648, 6.714], [5.192, 8.639, 12.09], [10.433, 0.871, 7.909], [6.603, 4.826, 8.706], [6.334, 7.512, 12.131], [10.237, 1.318, 6.355], [4.481, 4.202, 13.505], [9.263, 4.161, 15.931], [9.998, 5.63, 16.04], [1.622, 4.994, 10.695], [8.426, 7.992, 5.858], [3.395, 2.834, 11.492], [5.965, 4.753, 13.122], [3.906, 7.888, 8.264], [1.92, 3.934, 19.787], [9.047, 0.356, 5.73], [1.273, 0.52, 8.74], [5.052, 3.951, 6.884], [8.095, 9.594, 6.232], [8.754, 8.41, 8.796], [6.214, 4.368, 11.518], [3.99, 9.219, 11.134], [3.1, 2.738, 9.896], [2.573, 0.771, 6.2], [4.541, 2.48, 7.335], [5.128, 10.182, 6.365], [2.51, 8.815, 11.806], [8.425, 1.682, 12.538], [8.826, 9.084, 11.84], [0.808, 5.783, 15.152], [6.88, 5.262, 10.288], [4.059, 0.276, 10.934], [3.122, 3.868, 12.744], [2.536, 4.258, 9.591], [2.456, 5.224, 12.059], [2.347, 10.496, 7.636], [5.926, 6.381, 13.198], [4.578, 6.407, 8.115], [9.384, 3.758, 10.359], [0.354, 3.963, 11.127], [6.489, 6.791, 10.669], [8.759, 2.454, 11.097], [7.896, 7.128, 8.283], [5.435, 1.147, 7.047], [3.135, 2.264, 6.539], [9.962, 4.317, 7.327], [7.06, 1.867, 13.365], [4.354, 2.448, 8.942], [2.32, 7.533, 8.025], [6.473, 6.124, 6.357], [8.878, 5.3, 6.604], [1.109, 0.936, 5.52], [4.089, 8.372, 9.763], [0.96, 6.769, 8.5], [9.624, 3.639, 8.774], [4.681, 8.892, 7.25], [5.628, 5.337, 7.507], [1.825, 1.816, 9.532], [3.78, 10.468, 5.441], [10.427, 8.719, 12.084], [9.479, 2.319, 13.602], [0.956, 9.933, 9.91], [5.808, 5.686, 21.548], [7.062, 2.184, 23.13], [7.975, 2.669, 15.252], [5.841, 2.237, 19.406], [8.531, 5.688, 21.735], [5.808, 2.184, 21.548], [5.77, 0.435, 23.505], [3.454, 7.375, 18.386], [5.769, 7.441, 23.504], [1.874, 0.474, 19.338], [2.788, 0.294, 16.011], [10.014, 9.249, 17.745], [0.516, 3.936, 23.496], [9.647, 7.436, 22.023], [2.236, 5.722, 17.952], [7.472, 8.879, 18.255], [7.159, 3.701, 19.633], [3.279, 0.418, 17.835], [8.698, 0.339, 17.936], [7.064, 9.183, 23.13], [1.131, 0.594, 12.288], [3.283, 2.187, 21.744], [5.811, 9.181, 21.546], [9.645, 3.936, 22.022], [0.516, 0.436, 23.497], [4.677, 5.645, 17.883], [8.532, 9.185, 21.736], [4.575, 3.905, 19.915], [8.335, 0.87, 16.064], [4.395, 7.439, 22.034], [7.071, 0.673, 19.086], [8.212, 7.434, 23.553], [2.957, 3.936, 23.556], [4.879, 7.51, 19.86], [5.769, 3.938, 23.505], [9.902, 4.031, 19.862], [8.21, 3.936, 23.548], [1.807, 9.185, 23.13], [7.775, 8.14, 12.61], [0.515, 7.436, 23.497], [7.583, 5.943, 18.432], [9.601, 2.201, 18.082], [8.503, 4.042, 18.231], [2.025, 7.407, 19.858], [0.67, 2.214, 19.379], [0.558, 5.68, 21.54], [10.144, 5.578, 17.744], [1.809, 5.684, 23.128], [7.064, 5.686, 23.13], [2.139, 8.868, 17.844], [4.646, 0.456, 19.913], [7.133, 3.095, 17.032], [9.646, 0.437, 22.024], [3.28, 9.189, 21.744], [2.956, 0.437, 23.559], [3.281, 5.688, 21.742], [0.555, 2.184, 21.542], [8.212, 0.435, 23.551], [4.396, 0.437, 22.035], [9.902, 0.35, 19.852], [8.788, 7.442, 17.969], [0.812, 9.184, 19.399], [5.873, 9.366, 19.406], [4.397, 3.938, 22.033], [9.915, 7.421, 19.746], [3.331, 3.974, 18.323], [2.023, 3.178, 13.66], [0.557, 9.181, 21.542], [8.528, 2.185, 21.736], [1.809, 2.186, 23.128], [2.955, 7.436, 23.557], [0.858, 5.679, 19.472], [4.587, 9.229, 17.901], [1.537, 3.242, 15.769], [9.039, 6.949, 16.012], [0.672, 7.234, 13.634], [5.937, 5.174, 16.195], [0.627, 2.433, 12.602], [1.92, 2.508, 17.731], [1.03, 8.993, 15.838], [4.465, 2.193, 17.902], [5.964, 5.501, 19.534], [6.92, 4.288, 14.32], [5.438, 1.14, 12.228], [2.101, 0.402, 14.152]]}, "structure_after_r2SCAN": {"cell_angstrom": [10.5, 10.5, 29.0], "elements": "O O Si O O O O O O O Si O O O Si Si O O Si Si O O Si Si O O Si O Si Si O Si Si Si Si Si O Si Si O Si O Si O O O O O Si O O O O O O Si O O O O O O O Si O O Si O O O O O O Hf Hf Hf O O O Hf O O O O O Hf O O O Hf Hf Hf O O O Hf O O O O O Hf O O O O O O O Hf O O O O Hf O Hf O O Hf Hf O O O Hf O O O O O Hf O Hf Hf Hf Hf O Hf O O O Hf O Hf O Ag O Ag Ag Mg O Ag O Mg O Ag Ag", "tags": "1010001011010010111101101000001110001111111110101111000010000010000101112211222121112211111212222121121221212212111112122111222222211112111222211111111111111", "positions_angstrom": [[8.496, 8.872, 10.272], [10.096, 2.97, 6.365], [1.126, 9.715, 11.5], [10.276, 7.886, 8.488], [8.275, 9.634, 7.845], [0.673, 5.413, 7.606], [8.512, 5.158, 10.52], [6.567, 9.819, 5.7], [1.049, 6.345, 10.075], [8.611, 0.205, 12.092], [7.968, 6.648, 6.714], [5.117, 8.605, 12.102], [10.433, 0.871, 7.909], [6.603, 4.826, 8.706], [6.321, 7.546, 12.112], [10.237, 1.318, 6.355], [4.564, 4.196, 13.476], [9.455, 4.44, 15.679], [10.36, 5.822, 15.688], [1.625, 4.987, 10.673], [8.426, 7.992, 5.858], [3.511, 2.868, 11.423], [6.025, 4.78, 13.06], [3.906, 7.888, 8.264], [2.49, 4.225, 19.378], [9.047, 0.356, 5.73], [1.273, 0.52, 8.74], [5.052, 3.951, 6.884], [8.095, 9.594, 6.232], [8.754, 8.41, 8.796], [6.237, 4.409, 11.46], [3.944, 9.203, 11.151], [3.098, 2.75, 9.871], [2.573, 0.771, 6.2], [4.541, 2.48, 7.335], [5.128, 10.182, 6.365], [2.444, 8.757, 11.788], [8.388, 1.751, 12.466], [8.801, 9.146, 11.823], [1.147, 5.734, 14.759], [6.905, 5.318, 10.261], [3.983, 0.269, 11.052], [3.218, 3.869, 12.684], [2.504, 4.246, 9.544], [2.544, 5.221, 11.986], [2.347, 10.496, 7.636], [5.918, 6.403, 13.165], [4.578, 6.407, 8.115], [9.372, 3.807, 10.351], [0.351, 3.978, 11.116], [6.486, 6.84, 10.642], [8.65, 2.532, 11.021], [7.896, 7.128, 8.283], [5.435, 1.147, 7.047], [3.135, 2.264, 6.539], [9.962, 4.317, 7.327], [7.072, 1.918, 13.366], [4.354, 2.448, 8.942], [2.32, 7.533, 8.025], [6.473, 6.124, 6.357], [8.878, 5.3, 6.604], [1.109, 0.936, 5.52], [4.067, 8.423, 9.748], [0.96, 6.769, 8.5], [9.624, 3.639, 8.774], [4.681, 8.892, 7.25], [5.628, 5.337, 7.507], [1.834, 1.812, 9.526], [3.78, 10.468, 5.441], [10.375, 8.802, 12.071], [9.503, 2.416, 13.448], [0.964, 9.924, 9.89], [6.409, 5.989, 21.17], [7.664, 2.487, 22.752], [8.19, 2.828, 15.154], [6.478, 2.576, 18.979], [9.132, 5.991, 21.357], [6.41, 2.488, 21.17], [6.372, 0.738, 23.126], [4.032, 7.689, 18.007], [6.37, 7.744, 23.126], [2.461, 0.732, 18.986], [3.612, 0.62, 15.591], [10.572, 9.527, 17.374], [1.117, 4.24, 23.118], [10.248, 7.739, 21.645], [2.787, 6.022, 17.556], [8.051, 9.163, 17.954], [7.753, 4.07, 19.426], [3.884, 0.75, 17.466], [9.244, 0.6, 17.679], [7.666, 9.486, 22.752], [1.213, 0.613, 12.254], [3.884, 2.49, 21.366], [6.412, 9.484, 21.168], [10.246, 4.239, 21.644], [1.118, 0.739, 23.119], [5.23, 5.961, 17.537], [9.134, 9.488, 21.358], [5.161, 4.203, 19.517], [8.712, 1.046, 15.829], [4.996, 7.742, 21.656], [7.668, 0.939, 18.86], [8.813, 7.738, 23.175], [3.558, 4.24, 23.178], [5.448, 7.813, 19.486], [6.37, 4.242, 23.127], [10.498, 4.328, 19.495], [8.811, 4.239, 23.17], [2.409, 9.488, 22.752], [7.716, 8.236, 12.594], [1.116, 7.739, 23.119], [8.113, 6.237, 18.023], [10.185, 2.483, 17.721], [9.056, 4.322, 17.995], [2.605, 7.71, 19.467], [1.263, 2.473, 19.018], [1.16, 5.983, 21.162], [10.653, 5.831, 17.36], [2.41, 5.987, 22.75], [7.665, 5.989, 22.751], [2.703, 9.176, 17.435], [5.216, 0.79, 19.5], [7.57, 3.196, 17.037], [10.247, 0.74, 21.646], [3.882, 9.492, 21.366], [3.558, 0.74, 23.181], [3.882, 5.991, 21.364], [1.157, 2.487, 21.164], [8.813, 0.738, 23.173], [4.998, 0.74, 21.657], [10.496, 0.635, 19.48], [9.349, 7.735, 17.598], [1.409, 9.467, 19.021], [6.427, 9.683, 19.054], [4.998, 4.242, 21.655], [10.493, 7.691, 19.348], [3.917, 4.264, 17.95], [2.126, 3.144, 13.561], [1.159, 9.485, 21.164], [9.13, 2.488, 21.358], [2.411, 2.489, 22.75], [3.556, 7.74, 23.179], [1.433, 5.975, 19.081], [5.172, 9.521, 17.533], [1.86, 3.724, 15.697], [9.535, 7.217, 15.624], [1.723, 7.291, 13.422], [6.631, 5.721, 15.919], [0.684, 2.422, 12.594], [2.538, 2.686, 17.399], [1.537, 9.318, 15.494], [5.042, 2.517, 17.505], [6.526, 5.824, 19.187], [7.117, 4.374, 14.147], [5.317, 1.108, 12.47], [2.677, 0.571, 13.841]]}, "run_times": ["melt and quench of 2 cells with the learned potential PET-MAD, 64 runs (157 atoms): 2,581 to 6,597 s each on 4 vCPUs (AMD EPYC, Intel Xeon).", "r²SCAN relaxation, 125 runs (157 atoms): 120 to 1,118 s each on 16 vCPUs (AMD EPYC, Intel Xeon).", "HSE06 single point, 4 runs (157 atoms): 373 to 488 s each on 16 vCPUs (AMD EPYC)."]}